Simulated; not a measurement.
{"step": "CH3CH2I* → CH3CHI* + H*", "covered_by": "(EtCp)*, 3 in the cell, or 1.9 a nm²", "abbreviations": {"EtCp": "ethylcyclopentadienyl, C7H9"}, "face": "Ru(0001)", "about": "Part of a network of reactions for the thermal atomic layer deposition of Ru on itself. The slab was cut from the crystal at rev-vdW-DF2's lattice (a = 2.711, c = 4.276 Å), and is 6.4 Å thick, with its lowest 50% of atoms held. In rev-vdW-DF2's tests of this slab with Cl, CO and an adatom, a finer k-mesh than the energies' moved an energy of adsorption by up to 0.01 eV (0.5%), a wider cell (where the site was the same) by 0.01 eV (0.6%), and more held layers by 0.07 eV (3.3%), where the percentages are of those energies' mean size.", "method": "Plane-wave PAW DFT in our DFT code. rev-vdW-DF2 made the structures and vibrations, from starts that learned potentials proposed, and r²SCAN+rVV10, optB88-vdW and RPBE are single points on those structures. optB88-vdW is close kin to rev-vdW-DF2, so their agreement shows little. RPBE has no dispersion, so it binds large fragments too weakly, to the slab and to each other. A star marks what is adsorbed. Energies are electronic, with no zero-point energy unless they say so. PET-MAD ran with D3 dispersion. The slab is Ru100, with its lowest 50 atoms held, in a cell of 1.59 nm² by 25 Å, with a dipole correction. Its k-mesh is 2×2 shifted for structures and 3×3 shifted for energies, which are extrapolated from a Gaussian smearing of 0.2 eV. Each energy had a search for lower electronic states. rev-vdW-DF2's also tested for a magnet, and the other methods have spin only where it found one. In a bond or a structure the slab's atoms are marked (s) and the layer's (l), and z is from the slab's highest atom under the layer alone. Atoms count as bonded within 1.22 times the sum of their covalent radii plus 0.1 Å, and hollows of different stacking aren't told apart. Wavenumbers are with the slab held still, so by the reduced mass the stretch of a bond to one of its atoms is too low, by up to about half where that atom is much the lighter. The layer is held still too, so the stretch of a heavy atom's bond to one of its light atoms can be several times too low. The layer's copies are spectators, and whatever the equation names is added to them. Every structure has that same count, which stay whole on the slab but are arranged anew, and its energy is taken against the layer alone, as its own search arranged it, which needn't be the lowest way. What is added can squeeze the spectators into the rest of a small cell, which can cost more than on a wide face at this coverage. Only a metal atom that is added, bare or in a complex, may bond to spectators, and not if one of its ligands is their like. Any other bond to one counts as another species, and so as another step. Whether such a layer would form, or last at a process's temperature, isn't tested here. Each reactant and product is at its lowest found, in a cell of its own with the whole layer.", "the_layer_alone_in_rev-vdW-DF2": {"copies_by_their_bonds": {"C to 1 Ru (×4); C to 2 Ru": 2, "C to 1 Ru (×5)": 1}}, "search": "The learned potential PET-MAD began 36 scans and 80 guesses with the bonds half made, tried tops in 64 further arrangements of the spectators, and refined the lowest.", "known_errors": ["Against 15 barriers of small molecules on Ru, Rh, Ir and NiAl, derived from measurements (three are those of functionals that match molecular beams, one of them RPBE), the mean absolute error was 0.41 eV (46% of the mean size) in rev-vdW-DF2, 0.50 (55%) in r²SCAN+rVV10, 0.35 (39%) in optB88-vdW and 0.16 (18%) in RPBE. On average rev-vdW-DF2 put the 7 from the gas 0.56 eV (77%) too low, the 5 splittings on the surface 0.29 eV (31%) too low and the 3 recombinations 0.28 eV (22%) too high. In rev-vdW-DF2, 29 differences between them of over 0.2 eV (0.87 on average) were 58% off, and 86% had the right sign. So rev-vdW-DF2 missed our pass mark (0.2 eV and 25%, with differences under 50% off and 85% right in sign). RPBE met it. Trends between faces are barely tested. No measured case had a halogen, a precursor or a large ligand, or was on Mo or a silicide.", "That check is of clean faces. Among spectators only two values were checked, water's binding among O on Ru and CO's barrier to burning among O on Rh (with 0.44 of a layer, against the measured 0.5), and the mean absolute error was 0.18 eV (20% of the mean size) in rev-vdW-DF2, 0.33 (37%) in r²SCAN+rVV10, 0.18 (21%) in optB88-vdW and 0.27 (30%) in RPBE. These are too few for a pass.", "A lower arrangement may exist. A fragment that is no step's reactant has seldom had such a start.", "Of 161 random states and tops on covered faces, a search twice as long from another seed found one lower by over 0.1 eV for 29 (18%), by 1.12 eV at most, and only a higher one for 25. It found one for 1 of the 2 that had none.", "In 14 random cases with no spin in the narrower cells, VASP's r²SCAN+rVV10 gave the saddles' heights over their two ends within 0.008 eV of this program's on average (1.0% of their mean size), and 0.04 eV at worst."], "outcome": "Its barrier is unknown, which doesn't show that the step is slow. The search with the potential found no path from these reactants to these products. That may mean that the layer leaves it no room or reacts with it, or only that the search failed.", "reaction_energy_eV": {"covered": {"rev-vdW-DF2": 1.48, "r²SCAN+rVV10": 1.47, "optB88-vdW": 1.54, "RPBE": 1.8, "range": "0.33 eV, 21% of their mean size (0.07 eV without RPBE)", "signs": "agree"}, "clean": {"rev-vdW-DF2": 1.46, "r²SCAN+rVV10": 1.46, "optB88-vdW": 1.64, "RPBE": 1.84}}, "doubts": ["Some of these results are doubtful; see the notes after them."], "notes_on_the_results": {"doubts": ["In rev-vdW-DF2 1 of 3 starts of CH3CHI* on the clean face didn't stay as they were. The lowest of those became CH3CH* + I*, 3.35 eV below the given state, which may be short-lived."]}, "run_times": ["a search for a fragment's layers with the learned potential PET-MAD (244 atoms): 4,527 s on 16 vCPUs (AMD EPYC).", "anneals by molecular dynamics, and relaxations with a learned potential, and not DFT (148 atoms): 138 s on one shared H100.", "relaxations with a learned potential, and not DFT (148 atoms): 2 s on one shared H100.", "rev-vdW-DF2 relaxation of a slab in our DFT code, 4 runs (148 atoms): 525 to 856 s each on 16 vCPUs (AMD EPYC).", "rev-vdW-DF2 single point on a slab in our DFT code, with a search for lower electronic states (148 atoms): 808 s on 16 vCPUs (AMD EPYC).", "a search for a fragment's poses with the learned potential PET-MAD (108 atoms): 499 s on 16 vCPUs (AMD EPYC).", "a search for a step's saddles with the learned potential PET-MAD, 2 runs (108 to 156 atoms): 3,482 to 5,164 s each on 16 vCPUs (AMD EPYC, Intel Xeon).", "a search for a fragment's poses among spectators with the learned potential PET-MAD (156 atoms): 1,029 s on 16 vCPUs (AMD EPYC)."]}